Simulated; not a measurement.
{"formula": "BaIn2O4", "space_group": "P2_1/c", "property": "point defect", "of": {"defect": "Sn on In's site", "site": ["In", "4e", 0.0821, 0.2433, 0.1864]}, "method": {"name": "HSE06 supercell at one k-point, with the atoms relaxed from where r²SCAN left them after a search in PBEsol, and corrected for its size, with r²SCAN's changes of energy in a larger supercell of 224 atoms", "program": "VASP 6.6.1, with our DFT code for the band gap and the permittivities, and pydefect 0.10.1 for the correction", "known_error": "Twenty donors' levels were 0.13 eV from measured ones on average, but the eight deeper than 0.1 eV were 0.3 off and the worst 1.2; those tests had no larger supercell and no relaxation in the hybrid."}, "notes": ["Only the nearest neighbours are listed, so longer bonds may be left out. An element's sites are numbered in the order in which the structure lists them.", "The remaining notes are on the crystal's structure and ground state.", "The gap of an oxide of Zn, Cd, In or tetravalent Sn in r²SCAN is often half the real one."], "caution": "Some of these results are doubtful; see the notes after them.", "values": {"host_band_gap_eV": 2.78, "stable_charges": [1, 0], "transition_levels": [{"charges": "+1/0", "above_valence_band_eV": 2.78, "below_conduction_band_eV": 0.0, "kind": "shallow donor"}]}, "structure": {"cell": {"a": 10.424, "b": 5.847, "c": 14.478, "beta": 110.06}, "sites": [["Ba", "4e", 0.0799, 0.2438, 0.4384], ["Ba", "4e", 0.2461, 0.7436, 0.3092], ["In", "4e", 0.0821, 0.2433, 0.1864], ["In", "4e", 0.2729, 0.7496, 0.5701], ["In", "4e", 0.3784, 0.2457, 0.6929], ["In", "4e", 0.4445, 0.2462, 0.4462], ["O", "4e", 0.0089, 0.0175, 0.2677], ["O", "4e", 0.0914, 0.6948, 0.4463], ["O", "4e", 0.1881, 0.0419, 0.6149], ["O", "4e", 0.2155, 0.5069, 0.6543], ["O", "4e", 0.2833, 0.2025, 0.8168], ["O", "4e", 0.367, 0.5755, 0.9803], ["O", "4e", 0.419, 0.0523, 0.065], ["O", "4e", 0.4614, 0.5958, 0.1917]], "relaxed_in": "r²SCAN", "starting_structure": "a calculated one from the Materials Project"}, "ground_state": {"method": "r²SCAN", "program": "our DFT code", "energy_above_hull_meV_per_atom": 20, "magnetic_order": "none"}, "notes_on_the_results": {"notes": ["Charges from +1 to −1 were calculated, in a supercell of 112 atoms whose images lie 11.7 Å apart. There, at one mean-value k-point, away from Γ, VASP relaxed 58 defect structures with PBEsol, and then, with r²SCAN, the best at each charge that the defect held. A relaxation stops, often at its first step in the second functional, once it is predicted to gain under 4 meV more in the first or 8 meV in the second, and that gain is counted. One that runs out of steps may have up to 50 meV left. The size correction (after Kumagai and Oba) uses a static permittivity of 16 to 33 by axis. Each of three sites of In had its own search through the charges. The numbers here are for the site In1, on which the defect costs least in r²SCAN, to within 0.05 eV, at a charge of +1. Of the four sites that In has, only three were calculated.", "VASP then relaxed the perfect cell and two of the defect's structures in HSE06, on the same lattice. The perfect cell's atoms moved by up to 0.03 Å, which gained 0.05 eV, and the defect's structures were given the same moves beforehand. The valence-band top is the perfect cell's highest level, moved by r²SCAN's step from its k-point to the true top. The gap of 2.78 eV is HSE06's by our DFT code on r²SCAN's structure, plus the 0.07 eV by which relaxing widened it at the cell's k-point.", "With r²SCAN, VASP also relaxed the states that are stable or nearly so in a larger supercell, of 224 atoms whose images lie 14.7 Å apart, and corrected them likewise. That changed their energies by 0.00 eV at +1. HSE06 wasn't run in that cell, and its energies at those charges are given the same changes.", "As the Fermi level rises through the gap, the defect's charge goes from +1 to 0. (+1/0) is shallow: no deeper state of its electron was found, and a hydrogen-like model with a calculated band mass of 0.29 free-electron masses binds it by under 0.01 eV. No negative state was found to be stable in the gap.", "Counting from the valence-band top, the study from r²SCAN's energies, in HSE06's gap of 2.71 eV on r²SCAN's structure, has (+1/0) shallow, under 0.01 eV from the conduction-band bottom by a hydrogen-like model.", "At a charge of +1, it has 6 O at 2.01 to 2.21 Å, where In had 6 O at 2.08 to 2.32 Å.", "In HSE06 some of the charge is in a band at a charge of 0, so that state is left out.", "The defect's own relaxation in HSE06 gained 0.02 eV at +1.", "At a charge of −1 the extra electrons spread widely from each of the search's usual starting structures that settled in PBEsol, whose conduction band lies too low. So four distorted starting structures were relaxed again at a k-point where that band lies 0.71 eV higher. None gave a settled structure with those electrons localised in the gap. A DX centre isn't ruled out.", "The levels on the other sites are only for information, and are from r²SCAN's energies in the first supercell, counted from HSE06's valence-band top. On In2 it costs 0.30 eV more in mid-gap, and has (+1/0) shallow, under 0.01 eV from the conduction-band bottom by a hydrogen-like model. On In4 it costs 0.59 eV more in mid-gap, and has (+1/0) shallow, under 0.01 eV from the conduction-band bottom by a hydrogen-like model.", "These further numbers aren't settled. A state at a charge of 0 isn't counted, since some of the charge is in a band. If it is counted, then by HSE06's own states, at +1 and 0, (+1/0) lies 0.40 eV inside the conduction band. The energy of so spread an electron depends on the cell. At its one k-point, the perfect crystal's lowest empty level lies 0.63 eV above the conduction-band bottom, and the electron gains up to 0.08 eV by exchange with itself.", "A shallow level's depth isn't the hybrid's own, since the model takes its mass and permittivity from the study in r²SCAN. HSE06 often makes so wide a gap too narrow, by a few tenths of an eV or, in the widest, by over 2 eV, so levels may lie further from one edge or both than is given, and one just inside the true gap may be missed.", "The remaining notes are on the crystal's structure and ground state.", "The crystal lies 20 meV per atom above another structure of this formula, one from OQMD in space group P2_1/m."]}, "run_times": {"this_property": ["Our DFT code, r²SCAN single point (56 atoms, 12 k-points): 59 s on 4 vCPUs (Intel Xeon Platinum 8124M).", "Our DFT code, HSE06 single point with band energies (56 atoms, 12 k-points, bands at 7 k-points): 13 min on 32 vCPUs (Intel Xeon).", "Our DFT code, r²SCAN single point with band energies (56 atoms, 30 k-points, bands at 4 k-points): 38 s on 4 vCPUs (Intel Xeon 6975P-C).", "Our DFT code, r²SCAN DFPT Γ-point phonons, permittivity and Born charges with their ground state (56 atoms, 18 k-points, further k-points of its own for the field's response): 10 min on 16 vCPUs (AMD EPYC).", "pydefect, finite-size charge corrections, 66 runs: 2 to 4 s each on 4 vCPUs (Intel Xeon), summing to 2.5 min.", "Its runs, timed or not, include those on the perfect crystal, and the semilocal search for the defect's structures."]}}